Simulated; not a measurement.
{"material": "amorphous SiO₂/largely crystalline HfO₂ with an oxide layer of 50% Sn and 50% Sr", "family": "dipole layers between amorphous silica and largely crystalline hafnia", "design": {"dopant": "Sr", "codopant": "Sn", "share": 50}, "added_cations_1e14_per_cm2": {"Sn": 3.63, "Sr": 3.63}, "method": "Learned potentials made this structure. NEP89 quenched the two films, and PET-MAD relaxed them, and then, with every mass set to 25 u, melted the middle of the stack at 5000 K, held it at 3200 K for 4.5 ps, cooled it to 1400 K in 9 ps and then to 100 K, and relaxed it. r²SCAN at 500 eV (PAW, Γ point, dipole correction) then relaxed it for up to 12 steps, towards 0.12 eV/Å. Atoms tagged 0 stayed where the potentials put them, and those tagged 2 moved as one body. The undoped stacks' and crystalline oxides' values were calculated beforehand in the DFT code, with the same PAW files. A threshold shift is the vacuum step of a blank, which is the same stack with a layer of HfO₂, less this stack's.", "check_against_measurements": "This method missed its check: for six elements, differences between mean shifts were 0.32 V off, where 0.25 was allowed and predicting no change gives 0.44. That supports a large change's direction, and not its size. The other quantities are unchecked. No measured shift was compared for Sn. Measured with Sr alone, in other stacks: the most negative of five caps of unknown dose (Kirsch et al., Applied Physics Letters, 2008), whose shifts were 0.25 to 0.6 V in size (Sivasubramani et al., VLSI Symposium 2007).", "limits": "There is no silicon channel, gate metal or fixed charge, and the layer was put at the interface by hand. The potentials have no explicit long-range electrostatics. PET-MAD's energies favour large dipoles more than r²SCAN's do, so it probably exaggerates differences between layers. The slab's free faces can set its gap. The melt's height is fixed by an assumed volume for each oxide, which the added thickness mostly repeats.", "note": "This is one small glass. Its step scatters from glass to glass by 0.6 to 1.2 V, depending on the layer, so only the mean of many is a prediction. A state's shares are as the DFT code divides it among the atoms, and another division would give other shares.", "zero_of_the_shifts": "The blank only adds HfO₂ to HfO₂, which should shift nothing, yet its vacuum step lies 0.26 ± 0.05 V from that of the stack with no layer, for an unknown cause. So the zero of these shifts is unsure by about that much, and those from the blank were mostly more negative than the measured ones.", "threshold_shift_of_all_cells_V": {"mean": -0.624, "standard_error": 0.077, "cells": 123, "mean_from_the_stack_with_no_layer": -0.378}, "r2SCAN": {"vacuum_step_hafnia_less_silica_eV": 0.042, "slab_gap_eV": 2.63, "highest_filled_state_shares": {"Si": 0.02, "O": 0.95, "Hf": 0.03, "Sn": 0.0, "Sr": 0.01}, "lowest_empty_state_shares": {"Si": 0.03, "O": 0.58, "Hf": 0.03, "Sn": 0.35, "Sr": 0.01}, "threshold_shift_V": -2.184, "largest_force_left_eV_per_angstrom": 0.512, "dopants": {"Sn": {"effective_coordination_number": 4.67, "oxygen_bond_angstrom": 2.023, "share_of_its_oxygens_on_Si": 0.5, "share_of_its_oxygens_on_Hf": 0.36}, "Sr": {"effective_coordination_number": 5.12, "oxygen_bond_angstrom": 2.494, "share_of_its_oxygens_on_Si": 0.67, "share_of_its_oxygens_on_Hf": 0.38}}, "Si_O_Si_bridges": 42, "oxygens_on_one_Si": 13, "O_O_bonds": 0}, "structure_from_the_learned_potentials": {"cell_angstrom": [10.5, 10.5, 29.0], "elements": "Si Si O O O Si O Si Si O O Si O O Si O O O O O O Si O O Si Si Si Si O O O Si O O O O Si O Si O O O O O Si O O O Si O O Si O Si O O Si O O O Si O Si O O O O O Si O Si O Hf O Hf O O O O O O O O O Hf Hf Hf Hf O O O O O O O Hf Hf Hf O O O O O Hf Hf O O O O Hf O Hf O O O Hf O Hf Hf O Hf O O Hf O O O O Hf Hf Hf O Hf O O O O O Hf O Hf O O O Sn O O O Sn Sn O O O O O Sn Sr Sr O O Sr Sr O O", "tags": "11010011101110000100101101000010011000100000001101111100010111110011101111111111112121212122211211222122222122221212212212121221212111212111122211111111111111111111", "positions_angstrom": [[8.428, 4.914, 13.12], [5.649, 7.471, 9.384], [6.332, 1.3, 5.093], [4.502, 1.693, 11.715], [5.314, 8.679, 8.3], [4.929, 1.329, 5.947], [4.088, 4.289, 14.622], [7.47, 3.483, 10.39], [0.861, 4.609, 12.664], [9.841, 3.925, 6.82], [5.867, 3.395, 10.187], [8.158, 0.993, 12.142], [2.197, 5.38, 13.173], [1.359, 10.039, 5.34], [8.41, 9.022, 7.287], [3.289, 8.158, 5.52], [5.456, 6.79, 6.316], [7.967, 4.598, 11.527], [3.045, 9.826, 7.533], [9.927, 9.384, 6.858], [4.432, 6.56, 9.901], [8.284, 3.799, 7.282], [1.374, 1.354, 10.74], [4.895, 9.682, 12.509], [10.483, 0.13, 5.985], [9.799, 7.357, 12.471], [7.74, 1.018, 5.867], [6.879, 6.454, 7.011], [4.402, 2.863, 6.027], [0.426, 1.409, 6.855], [0.711, 3.847, 11.205], [3.821, 6.833, 6.299], [3.861, 0.31, 5.256], [4.362, 4.359, 12.012], [7.38, 4.543, 14.276], [8.003, 7.577, 6.682], [0.567, 2.962, 7.246], [3.082, 6.84, 7.777], [1.516, 2.845, 10.19], [7.867, 2.301, 6.854], [8.279, 9.181, 8.879], [9.19, 0.723, 5.114], [6.716, 6.516, 8.63], [3.444, 5.372, 5.672], [4.472, 10.071, 8.306], [1.948, 3.514, 6.672], [7.299, 1.231, 13.425], [4.158, 10.339, 9.91], [2.856, 9.693, 5.902], [8.49, 6.586, 13.144], [8.076, 2.093, 10.892], [3.304, 5.772, 8.962], [6.568, 8.024, 10.612], [7.305, 4.29, 15.934], [8.104, 3.951, 8.874], [0.556, 2.949, 8.864], [3.469, 4.04, 6.622], [10.37, 8.466, 13.446], [7.447, 10.14, 6.649], [9.213, 7.949, 11.017], [4.462, 3.139, 10.988], [9.696, 0.69, 12.472], [3.825, 5.196, 13.296], [9.912, 4.328, 13.431], [3.98, 4.497, 8.127], [5.157, 0.792, 7.48], [1.922, 5.514, 9.625], [7.68, 10.101, 11.369], [4.053, 0.148, 11.523], [7.414, 4.981, 6.586], [7.983, 8.865, 10.435], [0.242, 6.159, 11.971], [7.58, 6.64, 19.802], [1.153, 0.61, 14.606], [7.548, 1.343, 19.73], [4.081, 2.544, 18.201], [9.258, 0.086, 19.725], [4.093, 10.304, 18.244], [8.82, 4.103, 16.476], [0.563, 2.495, 18.285], [5.746, 2.626, 20.182], [9.4, 2.572, 20.248], [2.349, 9.552, 23.898], [5.985, 5.374, 19.637], [2.347, 2.868, 22.373], [2.311, 3.834, 18.457], [5.846, 8.117, 22.379], [9.451, 9.087, 18.354], [4.097, 6.714, 21.893], [5.837, 0.084, 20.153], [9.348, 9.548, 23.903], [7.596, 9.236, 22.086], [2.346, 1.492, 23.845], [7.577, 8.011, 18.323], [7.218, 0.109, 18.016], [4.099, 0.203, 23.47], [2.38, 9.151, 18.661], [9.505, 3.783, 18.346], [2.347, 6.742, 23.848], [0.597, 9.235, 22.083], [0.6, 6.715, 21.892], [0.65, 5.051, 18.238], [0.597, 3.986, 22.08], [5.847, 2.869, 22.373], [7.598, 0.201, 23.471], [2.345, 4.3, 23.899], [7.595, 6.716, 21.892], [2.372, 5.349, 20.001], [4.096, 1.464, 21.889], [7.598, 5.452, 23.472], [0.6, 1.464, 21.887], [9.347, 2.868, 22.373], [9.396, 7.86, 20.209], [5.848, 4.297, 23.902], [5.81, 7.874, 20.265], [4.097, 5.452, 23.474], [7.598, 1.464, 21.888], [5.697, 3.804, 18.238], [0.598, 5.451, 23.471], [9.348, 6.739, 23.846], [0.564, 1.175, 19.759], [4.098, 3.986, 22.085], [2.368, 7.857, 20.227], [9.347, 8.118, 22.377], [2.347, 0.056, 20.097], [4.1, 9.238, 22.082], [9.347, 1.488, 23.841], [4.121, 7.805, 18.241], [2.348, 8.118, 22.376], [4.082, 1.26, 19.778], [0.598, 0.203, 23.469], [3.989, 5.085, 18.083], [4.108, 6.404, 19.726], [9.12, 5.37, 19.604], [5.847, 9.546, 23.907], [4.025, 1.177, 14.888], [9.348, 4.298, 23.9], [2.355, 2.59, 20.192], [5.826, 9.244, 18.683], [6.292, 3.053, 16.291], [0.586, 6.437, 19.72], [5.848, 1.486, 23.84], [7.598, 3.986, 22.083], [5.844, 6.737, 23.848], [0.45, 9.35, 15.158], [0.646, 7.826, 18.259], [4.547, 6.588, 13.555], [0.743, 10.286, 18.149], [3.702, 9.792, 14.33], [2.872, 2.757, 15.005], [6.514, 5.417, 16.814], [5.286, 9.014, 15.237], [7.598, 2.951, 18.52], [3.119, 3.112, 10.068], [1.647, 2.97, 13.345], [1.039, 1.144, 12.679], [10.18, 5.62, 9.672], [4.408, 6.557, 16.097], [2.06, 3.624, 16.46], [2.336, 8.71, 15.393], [6.57, 0.8, 15.629], [6.369, 8.017, 13.276], [9.397, 9.218, 16.28], [2.649, 10.384, 12.45]]}, "structure_after_r2SCAN": {"cell_angstrom": [10.5, 10.5, 29.0], "elements": "Si Si O O O Si O Si Si O O Si O O Si O O O O O O Si O O Si Si Si Si O O O Si O O O O Si O Si O O O O O Si O O O Si O O Si O Si O O Si O O O Si O Si O O O O O Si O Si O Hf O Hf O O O O O O O O O Hf Hf Hf Hf O O O O O O O Hf Hf Hf O O O O O Hf Hf O O O O Hf O Hf O O O Hf O Hf Hf O Hf O O Hf O O O O Hf Hf Hf O Hf O O O O O Hf O Hf O O O Sn O O O Sn Sn O O O O O Sn Sr Sr O O Sr Sr O O", "tags": "11010011101110000100101101000010011000100000001101111100010111110011101111111111112121212122211211222122222122221212212212121221212111212111122211111111111111111111", "positions_angstrom": [[8.266, 4.842, 12.951], [5.666, 7.49, 9.393], [6.332, 1.3, 5.093], [4.359, 1.632, 11.77], [5.314, 8.679, 8.3], [4.929, 1.329, 5.947], [4.079, 4.045, 14.122], [7.478, 3.34, 10.301], [0.711, 4.367, 12.655], [9.841, 3.925, 6.82], [5.885, 3.079, 10.121], [8.232, 1.057, 11.982], [2.047, 5.177, 13.134], [1.359, 10.039, 5.34], [8.41, 9.022, 7.287], [3.289, 8.158, 5.52], [5.456, 6.79, 6.316], [7.906, 4.514, 11.363], [3.045, 9.826, 7.533], [9.927, 9.384, 6.858], [4.445, 6.586, 9.891], [8.284, 3.799, 7.282], [1.192, 1.158, 10.632], [4.995, 9.687, 12.698], [10.483, 0.13, 5.985], [9.758, 7.23, 12.391], [7.74, 1.018, 5.867], [6.879, 6.454, 7.011], [4.402, 2.863, 6.027], [0.426, 1.409, 6.855], [0.726, 3.692, 11.159], [3.821, 6.833, 6.299], [3.861, 0.31, 5.256], [4.142, 4.345, 11.537], [6.912, 4.658, 13.811], [8.003, 7.577, 6.682], [0.567, 2.962, 7.246], [3.082, 6.84, 7.777], [1.481, 2.656, 10.15], [7.867, 2.301, 6.854], [8.279, 9.181, 8.879], [9.19, 0.723, 5.114], [6.716, 6.516, 8.63], [3.444, 5.372, 5.672], [4.472, 10.071, 8.306], [1.948, 3.514, 6.672], [7.202, 1.656, 12.98], [4.257, 10.293, 9.948], [2.856, 9.693, 5.902], [8.418, 6.506, 13.052], [8.314, 2.01, 10.634], [3.324, 5.782, 8.975], [6.568, 8.052, 10.625], [6.626, 4.214, 15.382], [8.104, 3.951, 8.874], [0.556, 2.949, 8.864], [3.469, 4.04, 6.622], [10.371, 8.356, 13.315], [7.447, 10.14, 6.649], [9.219, 7.827, 10.924], [4.403, 2.933, 10.813], [9.635, 0.77, 12.705], [3.674, 5.053, 12.912], [9.696, 4.138, 13.336], [3.98, 4.497, 8.127], [5.157, 0.792, 7.48], [1.974, 5.47, 9.672], [7.842, 10.073, 11.384], [4.139, 0.018, 11.604], [7.414, 4.981, 6.586], [8.015, 8.821, 10.438], [0.134, 5.962, 11.951], [6.838, 6.449, 19.001], [1.259, 0.235, 14.442], [6.871, 1.063, 18.976], [3.362, 2.35, 17.303], [8.657, -0.096, 18.946], [3.326, 10.119, 17.38], [8.142, 3.953, 15.89], [-0.067, 2.349, 17.461], [4.981, 2.414, 19.4], [8.763, 2.377, 19.472], [1.628, 9.362, 23.1], [5.297, 5.146, 19.064], [1.625, 2.678, 21.574], [1.582, 3.749, 17.799], [5.125, 7.927, 21.58], [8.535, 8.938, 17.564], [3.376, 6.524, 21.094], [5.114, -0.098, 19.145], [8.627, 9.358, 23.104], [6.875, 9.046, 21.287], [1.625, 1.302, 23.046], [6.852, 7.75, 17.436], [6.752, -0.204, 17.272], [3.378, 0.013, 22.671], [1.686, 8.885, 17.772], [8.829, 3.602, 17.697], [1.626, 6.552, 23.049], [-0.124, 9.046, 21.284], [-0.121, 6.525, 21.093], [-0.07, 4.905, 17.504], [-0.124, 3.796, 21.281], [5.126, 2.679, 21.574], [6.877, 0.012, 22.672], [1.624, 4.111, 23.101], [6.874, 6.526, 21.093], [1.617, 5.201, 19.288], [3.375, 1.275, 21.09], [6.876, 5.262, 22.673], [-0.122, 1.274, 21.088], [8.626, 2.678, 21.574], [8.615, 7.71, 19.403], [5.127, 4.107, 23.103], [5.117, 7.725, 19.417], [3.376, 5.262, 22.675], [6.877, 1.274, 21.09], [5.039, 3.614, 17.633], [-0.123, 5.262, 22.672], [8.626, 6.549, 23.047], [-0.099, 1.009, 18.942], [3.376, 3.796, 21.286], [1.606, 7.679, 19.42], [8.626, 7.928, 21.578], [1.586, -0.138, 19.188], [3.379, 9.048, 21.283], [8.626, 1.298, 23.043], [3.396, 7.571, 17.537], [1.627, 7.928, 21.577], [3.355, 1.028, 18.928], [-0.123, 0.013, 22.67], [3.36, 4.855, 17.552], [3.422, 6.232, 19.047], [8.408, 5.197, 18.895], [5.125, 9.356, 23.108], [3.863, 1.024, 14.649], [8.627, 4.109, 23.101], [1.671, 2.394, 19.411], [5.079, 8.984, 17.637], [5.665, 2.922, 15.682], [-0.162, 6.333, 18.937], [5.127, 1.296, 23.041], [6.877, 3.796, 21.284], [5.123, 6.547, 23.049], [0.018, 9.295, 15.11], [-0.15, 7.681, 17.428], [4.279, 6.482, 13.253], [0.058, 10.119, 17.066], [3.243, 9.677, 14.421], [2.875, 2.672, 14.901], [5.834, 5.278, 16.335], [4.83, 8.858, 15.388], [6.929, 2.669, 17.836], [3.078, 2.759, 9.864], [1.518, 2.752, 13.27], [1.036, 0.919, 12.574], [10.23, 5.503, 9.657], [3.22, 6.205, 15.53], [1.729, 3.945, 15.775], [1.876, 8.441, 15.442], [6.319, 0.764, 14.929], [6.195, 7.709, 13.552], [8.594, 9.163, 15.468], [2.65, 10.134, 12.321]]}, "run_times": ["melt and quench of 2 cells with the learned potential PET-MAD, 64 runs (164 atoms): 2,154 to 6,388 s each on 4 vCPUs (AMD EPYC, Intel Xeon).", "r²SCAN relaxation, 127 runs (164 atoms): 113 to 1,072 s each on 16 vCPUs (AMD EPYC, Intel Xeon).", "HSE06 single point, 3 runs (164 atoms): 432 to 1,224 s each on 16 vCPUs (AMD EPYC, Intel Xeon)."]}